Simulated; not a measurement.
{"formula": "Fr3KPo2", "space_group": "P-4m2", "property": "electric field gradients and quadrupole couplings", "method": {"name": "r²SCAN+rVV10", "program": "dft", "known_error": "In our tests on 74 crystals, 83 quadrupole couplings of various elements lay typically 10% from the measured ones, and within 25% four times in five, though small ones can be far off."}, "notes": ["The gradients are for atoms at rest. Vzz is the tensor's principal value of largest size. A coupling is the size of eQVzz/h, for the isotope's tabulated quadrupole moment Q (Stone, IAEA, INDC(NDS)-0833, 2021). A site's number counts its element's sites in the structure's order.", "Spin–orbit coupling is left out, which can move the gradients at and beside Po. In our tests it moved some heavy elements' by next to nothing, and Bi's in Bi₂Se₃ by over half.", "The remaining notes are on the crystal's structure and ground state.", "Nearly all the compounds of Fr and Po from which the hull is built are copies of like elements' compounds, so a missing competing phase is likelier than usual.", "Without spin–orbit coupling, the gap in r²SCAN+rVV10 of a compound of Pb, Bi or Po can be far wider than the real one, as it is in PbTe and Bi₂Te₃.", "With spin–orbit coupling a gap in r²SCAN+rVV10 is usually too narrow, so it needn't be nearer the real one than the gap without."], "caution": "Some of these results are doubtful; see the notes after them.", "structure": {"cell": {"a": 6.369, "c": 8.992}, "sites": [["Fr", "1a", 0, 0, 0], ["Fr", "1b", 0.5, 0.5, 0], ["Fr", "1c", 0.5, 0.5, 0.5], ["K", "1d", 0, 0, 0.5], ["Po", "2g", 0, 0.5, 0.2625]], "relaxed_in": "r²SCAN+rVV10", "starting_structure": "a guess, made by putting other elements into another crystal's structure, with its cell estimated from like compounds, by learned potentials and a fit to DFT's volumes"}, "values": {"sites": {"Fr1": {"Vzz_1e21_V_per_m2": -4.67, "asymmetry": 0.0}, "Fr2": {"Vzz_1e21_V_per_m2": -3.03, "asymmetry": 0.0}, "Fr3": {"Vzz_1e21_V_per_m2": 5.52, "asymmetry": 0.0}, "K": {"Vzz_1e21_V_per_m2": 0.27, "asymmetry": 0.0, "Vzz_axis": "along c", "isotope": "39K", "quadrupole_coupling_size_MHz": 0.393, "highest_NQR_line_MHz": 0.196}, "Po": {"Vzz_1e21_V_per_m2": 12.3, "asymmetry": 0.98}}}, "ground_state": {"method": "r²SCAN+rVV10", "program": "dft", "energy_above_hull_meV_per_atom": 68, "magnetic_order": "none"}, "notes_on_the_results": {"notes": ["We haven't compared a gradient at Fr1, Fr2, Fr3 and Po with measurement, so the known error doesn't cover it.", "Where the asymmetry is near 1, Vzz's sign and axis say little."]}, "run_times": {"this_property": ["r²SCAN+rVV10 single point with electric field gradients (6 atoms, 96 k-points): 39 s on 4 vCPUs (Intel Xeon)."]}}